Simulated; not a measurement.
{"formula": "BaFe2Se3", "space_group": "Pmc2_1", "property": "relaxed structure and ground state", "method": {"name": "r²SCAN", "program": "VASP 6.6.1", "in_general": "The crystal is relaxed with density functional theory in VASP, a plane-wave PAW code, using r²SCAN, a meta-GGA functional, with spin. DFT starts from a learned potential's guess (PET-MAD or PET-OMat) where that lies near the starting structure, and from the starting structure too where the guess goes far. A few collinear magnetic orders are tried wherever a moment survives, and the relaxation keeps the starting symmetry unless such an order lowers it. All this is at 0 K, for perfectly ordered crystals, without zero-point energy, spin–orbit coupling, a Hubbard U or long-range dispersion forces. VASP gives the energies, forces and stresses, and our own optimiser moves the atoms and the cell, with the stress corrected for the finite cutoff."}, "values": {"volume_Å3_per_atom": 25.4, "density_g_per_cm3": 5.3, "formation_energy_eV_per_atom": -1.097, "cohesive_energy_eV_per_atom": 4.26, "band_gap_eV": 0.97, "least_direct_gap_eV": 0.97, "magnetic_order": "antiferromagnetic", "net_spin_moment_μB_per_formula_unit": 0.0, "largest_atomic_spin_moment_μB": 3.2}, "structure": {"cell": {"a": 5.389, "b": 9.233, "c": 12.249}, "sites": [["Ba", "2a", 0, 0.2222, 0], ["Ba", "2b", 0.5, 0.2717, 0.3655], ["Fe", "4c", 0.2643, 0.1128, 0.6782], ["Fe", "4c", 0.2653, 0.3973, 0.6974], ["Se", "2a", 0, 0.0606, 0.272], ["Se", "2a", 0, 0.2711, 0.5682], ["Se", "2a", 0, 0.4866, 0.3306], ["Se", "2b", 0.5, 0.0056, 0.0382], ["Se", "2b", 0.5, 0.2376, 0.8252], ["Se", "2b", 0.5, 0.4229, 0.0984]], "relaxed_in": "r²SCAN", "starting_structure": "a measured one from the Crystallography Open Database", "before_relaxation": {"space_group": "Pnma", "cell": {"a": 12, "b": 5.471, "c": 9.216}, "sites": [["Ba", "4c", 0.1841, 0.25, 0.0106], ["Fe", "8d", 0.0053, 0.0007, 0.3546], ["Se", "4c", 0.1273, 0.25, 0.5071], ["Se", "4c", 0.3569, 0.25, 0.7305], ["Se", "4c", 0.3981, 0.25, 0.3174]]}}, "measured": ["Measured at 300 K, in space group Pnma: a = 12.000 Å, b = 5.471 Å and c = 9.216 Å (Caron et al., Physical Review B, 2011; COD 1504313). The relaxed volume is 0.7% larger. The relaxed crystal is less symmetric than the measured one: its cell's shape differs by strains of up to 1.8%, and its atoms are displaced by up to 0.22 Å."], "notes_on_the_results": {"notes": ["Relaxed BaFe₂Se₃: space group Pmc2_1, 24 atoms in the primitive cell, 25.40 Å³ per atom, 5.30 g/cm³", "The crystal began in space group Pnma with 24 atoms in the primitive cell, and lost some of that symmetry.", "Neighbours: Ba1 has 9 Se at 3.39 to 3.82 Å. Ba2 has 9 Se at 3.32 to 4.01 Å and 2 Fe at 3.90 Å [1 more Se at 4.56 Å]. Fe1 and Fe2 have 4 Se at 2.40 to 2.49 Å and 3 Fe at 2.53 to 2.86 Å [FeSe₄ tetrahedron, angles 98 to 117°]. Se1 has 2 Fe at 2.43 Å (72° apart) and 4 Ba (2 at 3.52, 1 at 3.65 and 1 at 3.82 Å). Se2 has 4 Fe (2 at 2.43 and 2 at 2.45 Å) and 2 Ba at 3.66 Å. Se3 and Se4 have 2 Fe at 2.40 to 2.42 Å (64 to 72° apart) and 3 Ba at 3.32 to 3.40 Å. Se5 has 4 Fe at 2.49 Å and 2 Ba at 3.44 Å. Se6 has 2 Fe at 2.41 Å (63° apart) and 4 Ba (2 at 3.49, 1 at 3.56 and 1 at 4.01 Å).", "Formation energy: −1.097 eV per atom, from bcc Ba (space group Im-3m), ferromagnetic bcc Fe (space group Im-3m) and trigonal Se (space group P3_121).", "Magnetism: antiferromagnetic, with no net moment. Spins are parallel out to 2.64 Å, and opposed in all of the Fe1–Fe1 pairs at 2.85 Å and in all of the Fe2–Fe2 pairs at 2.86 Å. The spins form (102) layers 1.9 to 2.1 Å apart, two up and two down. The moments within atomic spheres, whose radii are about 0.4 of each atom's shortest bond and so grow with it, are Fe2 ±3.20, Fe1 ±3.20, Se5 ±0.15, Se4 ±0.13, Se6 ±0.13 μB.", "This is the lowest state found from 33 collinear starts. On the structure to which parallel spins first relaxed, rougher runs with fewer k-points give the states these energies in meV per Fe, by the share of Fe–Fe pairs that are opposed: this order (none at 2.50 Å, half at 2.67 Å, all at 5.40 Å and all at 6.44 Å), −123; none at 2.50 Å, half at 2.67 Å, none at 5.40 Å and half at 6.44 Å, −27; none at 2.50 Å, none at 2.67 Å, none at 5.40 Å and half at 6.44 Å, −8.7; none at 2.50 Å, none at 2.67 Å, none at 5.40 Å and all at 6.44 Å, −8.1; all at 2.50 Å, none at 2.67 Å, none at 5.40 Å and all at 6.44 Å, −2.4; parallel, 0. With each relaxed and with the full k-points, this state lies 172 meV per Fe below parallel spins. The list leaves out further states, from −6.3 up. In the list, the states at −27, −8.7, −8.1 and 0 are metals.", "Parallel spins gain 11.5 meV per Fe by a distortion that changes the crystal's symmetry, to which an opposed order led, and the comparison allows for that.", "Band gap (r²SCAN): 0.97 eV, direct. That is in the zone of the magnetic cell, which is twice as large as the crystal's primitive cell and folds its bands."]}, "run_times": {"this_calculation": ["VASP, r²SCAN single point (24 atoms, 8 k-points, spin-polarised, light settings): 16 min on 4 vCPUs (Intel Xeon).", "VASP, r²SCAN single point, 42 runs: from 6.3 min (24 atoms, 54 k-points, light settings) to 3.5 h (24 atoms, 54 k-points, spin-polarised, light settings) on 16 vCPUs, summing to 41 h.", "VASP, r²SCAN single point (48 atoms, 18 k-points, spin-polarised): 54 min on 32 vCPUs (AMD EPYC).", "The learned potential PET-OMat, finite-difference Hessian to precondition DFT's relaxation, 8 runs: from 9 s (24 atoms) to 22 s (48 atoms) on 4 vCPUs, summing to 2.2 min.", "VASP, r²SCAN relaxation, 6 runs (spin-polarised): from 86 min (24 atoms, 40 k-points, 8 steps) to 7.2 h (48 atoms, 24 k-points, 9 steps) on 32 vCPUs, summing to 25 h.", "VASP, r²SCAN relaxation, 2 runs (24 atoms, 24 k-points, spin-polarised, 8 steps): 64 min to 2.0 h each on 16 vCPUs.", "VASP, r²SCAN single point, unfinished (48 atoms, 24 k-points, spin-polarised, light settings): 6.0 h on 16 vCPUs (AMD EPYC).", "VASP, r²SCAN single point with band energies (48 atoms, 24 k-points, bands at 46 k-points, spin-polarised): 5.3 h on 32 vCPUs (AMD EPYC).", "Together these used 1794 vCPU-hours."]}}